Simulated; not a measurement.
{"formula": "TiNiSb", "space_group": "F-43m", "property": "the gap and the moments in HISS, a hybrid with two range separations", "method": {"name": "a middle-range hybrid, starting from the crystal as relaxed in r²SCAN", "program": "dft", "run_in": "HISS", "in_general": "HISS has exact exchange only at middle range (Lucero et al., 2012). Spin–orbit coupling and zero-point motion are left out. Allowing for those, in our tests it usually beat HSE06 in main-group semiconductors above 1.5 eV (tetrahedral ones mostly within 0.3), copper and silver halides, and wide-gap ionic crystals, though there it stays too narrow. Narrower gaps were too wide, and transition-metal oxides' by up to 3 eV. The DFT code gives the levels and the moments, and our own scripts find the band edges among them.", "caveats": ["The authors of HISS fitted its three parameters partly to the band gaps of a small set of solids, and this crystal may have been among them."]}, "notes": ["The DFT code calculated the crystal as relaxed in r²SCAN, with no atom moved and in its magnetic order, in HISS, which has exact exchange only at middle range, on PBE: at most 36%, where two electrons are 0.8 Å apart, and none where they meet or are far apart."], "caution": "Some of these results are doubtful; see the notes after them.", "values": {"band_gap_by_HISS_in_eV": 0, "excess_of_the_least_direct_gap_over_the_band_gap_by_HISS_in_eV": null}, "structure": {"cell": {"a": 5.917}, "sites": [["Ti", "4a", 0, 0, 0], ["Ni", "4c", 0.25, 0.25, 0.25], ["Sb", "4b", 0.5, 0.5, 0.5]], "relaxed_in": "r²SCAN", "starting_structure": "a measured one from the Crystallography Open Database"}, "notes_on_the_results": {"notes": ["Band gap (HISS): none. The run keeps the crystal's symmetry, so it could miss a gap that needs orbitals or charges to order.", "Band gap (r²SCAN): none, so it is a metal. The density of states at the Fermi level, averaged over about 0.1 eV, is 0.73 per eV per atom.", "Moments in HISS: Ti 0.85 (0.46 before) μB, with a net moment of 0.00 μB per formula unit. This run's coarser k-mesh can itself move a metal's moments by about 0.05 μB."], "on_the_method": {"caveats": ["Band gap (HISS): none. The run keeps the crystal's symmetry, so it could miss a gap that needs orbitals or charges to order."]}}, "run_times": {"this_calculation": ["HISS single point with band energies (6 atoms, 196 k-points, bands at 8 k-points, spin-polarised): 11 min on 16 vCPUs (Intel Xeon).", "HISS single point (6 atoms, 196 k-points, spin-polarised): 1.9 min on 16 vCPUs (Intel Xeon).", "Together these used 3.5 vCPU-hours."]}}